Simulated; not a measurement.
{"formula": "CaMn2O4", "space_group": "Pbcm", "property": "relaxed structure and ground state", "method": {"name": "BLYP", "program": "dft", "in_general": "The crystal is relaxed with density functional theory in a plane-wave PAW code, using BLYP, a GGA functional, with spin. DFT starts from a learned potential's guess (PET-MAD or PET-OMat) where that lies near the starting structure, and from the starting structure too where the guess goes far. A few collinear magnetic orders are tried wherever a moment survives, and the relaxation keeps the starting symmetry unless such an order lowers it. All this is at 0 K, for perfectly ordered crystals, without zero-point energy, spin–orbit coupling, a Hubbard U or long-range dispersion forces."}, "values": {"volume_Å3_per_atom": 11.91, "density_g_per_cm3": 4.26, "formation_energy_eV_per_atom": -2.252, "band_gap_eV": 1.96, "least_direct_gap_eV": 1.96, "magnetic_order": "antiferromagnetic", "net_spin_moment_μB_per_formula_unit": 0.0, "largest_atomic_spin_moment_μB": 3.01}, "structure": {"cell": {"a": 3.321, "b": 10.29, "c": 9.758}, "sites": [["Ca", "4d", 0.1239, 0.1493, 0.25], ["Mn", "8e", 0.3522, 0.6167, 0.5672], ["O", "4c", 0.0199, 0.25, 0], ["O", "4d", 0.3588, 0.8166, 0.25], ["O", "8e", 0.3551, 0.5373, 0.1089]], "relaxed_in": "BLYP", "starting_structure": "a measured one from the Crystallography Open Database", "before_relaxation": {"space_group": "Pbcm", "cell": {"a": 3.149, "b": 9.98, "c": 9.66}, "sites": [["Ca", "4d", 0.185, 0.15, 0.25], ["Mn", "8e", 0.292, 0.613, 0.567], ["O", "4c", 0.099, 0.25, 0], ["O", "4d", 0.31, 0.814, 0.25], ["O", "8e", 0.295, 0.5263, 0.1085]]}}, "measured": ["Measured at 280 K: a = 3.149 Å, b = 9.980 Å and c = 9.660 Å (Zouari et al., Journal of Alloys and Compounds, 2003; COD 9012372). The relaxed volume is 9.8% larger. In the measured cell, the relaxed fractional coordinates put every atom within 0.25 Å of its measured place."], "notes_on_the_results": {"notes": ["Relaxed CaMn₂O₄: space group Pbcm, 28 atoms in the primitive cell, 11.91 Å³ per atom, 4.26 g/cm³", "Neighbours: Ca has 8 O at 2.35 to 2.67 Å. Mn has 5 O (4 at 1.90 to 1.96 and 1 at 2.58 Å) [1 more O at 2.86 Å]. O1 has 4 Mn (2 at 1.96 and 2 at 2.58 Å, the nearest two 102° apart) and 2 Ca at 2.67 Å. O2 has 2 Mn at 1.91 Å (138° apart) and 2 Ca at 2.35 and 2.43 Å. O3 has 2 Mn at 1.90 Å (100° apart) and 2 Ca at 2.40 and 2.49 Å. The shortest Mn–Mn distance is 2.91 Å, Ca–Ca 3.32 Å and Ca–Mn 3.35 Å.", "Formation energy: −2.252 eV per atom, from fcc Ca (space group Fm-3m), α-Mn (space group I-43m, taken as ferrimagnetic, unlike the real metal) and O₂ molecules.", "Magnetism: antiferromagnetic, with no net moment. Spins are opposed in all of the Mn–Mn pairs at 2.91 Å and in all at 3.04 Å. The moments within atomic spheres, whose radii are about 0.4 of each atom's shortest bond and so grow with it, are Mn ±3.01 μB.", "This is the lowest state found from 38 collinear starts. On the structure relaxed from parallel spins, rougher runs with fewer k-points give the states these energies in meV per Mn, by the share of Mn–Mn pairs that are opposed: this order (all at 2.92 Å, all at 3.16 Å, all at 3.28 Å and all at 3.54 Å), −99; all at 2.92 Å, all at 3.16 Å, none at 3.28 Å and all at 3.54 Å, −79; all at 2.92 Å, none at 3.16 Å, all at 3.28 Å and all at 3.54 Å, −77; all at 2.92 Å, none at 3.16 Å, none at 3.28 Å and all at 3.54 Å, −77; parallel, 0. With each relaxed and with the full k-points, this state lies 112 meV per Mn below parallel spins. The list leaves out further states, from −77 up.", "Band gap (BLYP): 1.96 eV, direct. That is in the zone of the magnetic cell, which is twice as large as the crystal's primitive cell and folds its bands."]}, "run_times": {"this_calculation": ["The learned potential PET-OMat, first guess at the structure, which DFT may not use (28 atoms): 10 s on 4 vCPUs (AMD EPYC).", "BLYP single point, 16 runs (28 atoms, spin-polarised): from 18 s to 48 s (both of those: 40 k-points, light settings) on 4 vCPUs (AMD EPYC), summing to 8.7 min.", "BLYP single point, 27 runs (spin-polarised): from 12 s (56 atoms, 24 k-points, light settings) to 74 s (56 atoms, 60 k-points) on 16 vCPUs, summing to 11 min.", "BLYP relaxation, 3 runs (spin-polarised): from 29 s (28 atoms, 81 k-points, 8 steps) to 85 s (56 atoms, 16 k-points, 8 steps) on 16 vCPUs (Intel Xeon), summing to 2.9 min.", "BLYP single point with band energies, 2 runs (56 atoms, 60 k-points, spin-polarised): 73 s (bands at 4 k-points) and 97 s (bands at 54 k-points) on 16 vCPUs (Intel Xeon).", "Together these used 5.0 vCPU-hours."]}}